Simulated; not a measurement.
{"series": "The ions of Zr(NEt2)ₙ, in the gas", "what_changes": "the number of NEt2 ligands, n", "about": "These values are gathered from the members' own records, and the series may have further members that aren't given here. A pair of members is compared in the methods that have both. The methods disagree on it if two put it in opposite orders, each by more than any stated margin, and it's otherwise too close to tell if one is within that margin. Signs are counted likewise. A percentage is null where the mean size is within the margin. Agreement between methods doesn't show that they're right.", "quantities": [{"quantity": "the vertical ionisation energy, in eV", "methods_and_checks": ["Single points in PySCF, in a triple-zeta basis with diffuse functions (quadruple zeta for CCSD(T)), on ωB97X-D3(BJ) structures, with a shared spin–orbit shift and, unless the value is vertical, zero-point energy. A member may never have been made. The check that follows covers only the members that are marked as within it. On 24 measured vertical ionisation energies of transition metals' compounds (d⁰ and d¹⁰ halides and oxides, metallocenes and two carbonyls), ωB97M-V is off by a mean of 0.22 eV (2.3%), which passes the limit of 5% that was set beforehand, as do its trends."], "members": [{"member": "Zr(NEt2)", "note": "The methods disagree on the spin of Zr(NEt2): the quartet is lower in PBE0-D3(BJ) and r²SCAN-D4, by up to 0.11 eV. The relaxed Zr(NEt2) is taken as the doublet in every method.", "ωB97M-V": 5.74, "PBE0-D3(BJ)": 5.48, "r²SCAN-D4": 5.44, "B2GP-PLYP-D3(BJ)": 5.59, "CCSD(T)": 5.84}, {"member": "Zr(NEt2)2", "note": "The methods disagree on the spin of Zr(NEt2)2: the triplet is lower in r²SCAN-D4, by up to 0.04 eV. The relaxed Zr(NEt2)2 is taken as the singlet in every method. In ωB97M-V, Zr(NEt2)2 is a mixture of spins (⟨S²⟩ is 0.55, against 0.00 for a pure singlet), and no energy is corrected for that.", "ωB97M-V": 5.45, "PBE0-D3(BJ)": 5.36, "r²SCAN-D4": 5.35, "B2GP-PLYP-D3(BJ)": 5.39}, {"member": "Zr(NEt2)4", "ωB97M-V": 7.14, "PBE0-D3(BJ)": 6.7, "r²SCAN-D4": 6.38, "B2GP-PLYP-D3(BJ)": 7.06}], "agreement": {"margin": 0.05, "all methods": {"on_each_member's_sign": {"agree": 3, "disagree": 0}, "on_each_pair's_order": {"agree": 3, "disagree": 0}}, "PBE0-D3(BJ) against ωB97M-V": {"on_each_member's_sign": {"agree": 3, "disagree": 0}, "on_each_pair's_order": {"agree": 3, "disagree": 0}, "mean_difference": -0.263, "mean_absolute_difference_as_percent_of_the_mean_size": 4.3, "mean_absolute_difference_in_changes_between_members_as_percent_of_their_mean_size": 20.7}, "r²SCAN-D4 against ωB97M-V": {"on_each_member's_sign": {"agree": 3, "disagree": 0}, "on_each_pair's_order": {"agree": 3, "disagree": 0}, "mean_difference": -0.387, "mean_absolute_difference_as_percent_of_the_mean_size": 6.3, "mean_absolute_difference_in_changes_between_members_as_percent_of_their_mean_size": 39.1}, "B2GP-PLYP-D3(BJ) against ωB97M-V": {"on_each_member's_sign": {"agree": 3, "disagree": 0}, "on_each_pair's_order": {"agree": 3, "disagree": 0}, "mean_difference": -0.0967, "mean_absolute_difference_as_percent_of_the_mean_size": 1.6, "mean_absolute_difference_in_changes_between_members_as_percent_of_their_mean_size": 5.3}}}, {"quantity": "the adiabatic ionisation energy, in eV", "methods_and_checks": ["Single points in PySCF, in a triple-zeta basis with diffuse functions (quadruple zeta for CCSD(T)), on ωB97X-D3(BJ) structures, with a shared spin–orbit shift and, unless the value is vertical, zero-point energy. A member may never have been made. Each ion has the lowest form that any start reached. Other isomers weren't searched for, and may lie lower. The check that follows covers only the members that are marked as within it. On 23 measured adiabatic ionisation energies of transition metals' compounds (small oxides, carbonyls, Cp compounds and three monofluorides), ωB97M-V is off by a mean of 0.22 eV (2.9%), which passes the limit of 5% that was set beforehand, as do its trends."], "members": [{"member": "Zr(NEt2)", "note": "Zr(NEt2)⁺ has 1 new Zr–C contact at a bonding distance (2.59 Å) and 1 new Zr–H contact at a bonding distance (2.26 Å). So this value isn't comparable with an intact ion's. The methods disagree on the spin of Zr(NEt2): the quartet is lower in PBE0-D3(BJ) and r²SCAN-D4, by up to 0.11 eV. The relaxed Zr(NEt2) is taken as the doublet in every method.", "ωB97M-V": 5.56, "PBE0-D3(BJ)": 5.29, "r²SCAN-D4": 5.28, "B2GP-PLYP-D3(BJ)": 5.45, "CCSD(T)": 5.69}, {"member": "Zr(NEt2)2", "note": "Zr(NEt2)2⁺ has 2 new Zr–C contacts at a bonding distance (2.63 Å). So this value isn't comparable with an intact ion's. The methods disagree on the spin of Zr(NEt2)2: the triplet is lower in r²SCAN-D4, by up to 0.04 eV. The relaxed Zr(NEt2)2 is taken as the singlet in every method. In ωB97M-V, Zr(NEt2)2 is a mixture of spins (⟨S²⟩ is 0.55, against 0.00 for a pure singlet), and no energy is corrected for that.", "ωB97M-V": 5.01, "PBE0-D3(BJ)": 4.94, "r²SCAN-D4": 4.95, "B2GP-PLYP-D3(BJ)": 4.88}, {"member": "Zr(NEt2)4", "ωB97M-V": 6.65, "PBE0-D3(BJ)": 6.46, "r²SCAN-D4": 6.3, "B2GP-PLYP-D3(BJ)": 6.59}], "agreement": {"margin": 0.05, "all methods": {"on_each_member's_sign": {"agree": 3, "disagree": 0}, "on_each_pair's_order": {"agree": 3, "disagree": 0}}, "PBE0-D3(BJ) against ωB97M-V": {"on_each_member's_sign": {"agree": 3, "disagree": 0}, "on_each_pair's_order": {"agree": 3, "disagree": 0}, "mean_difference": -0.177, "mean_absolute_difference_as_percent_of_the_mean_size": 3.1, "mean_absolute_difference_in_changes_between_members_as_percent_of_their_mean_size": 12.2}, "r²SCAN-D4 against ωB97M-V": {"on_each_member's_sign": {"agree": 3, "disagree": 0}, "on_each_pair's_order": {"agree": 3, "disagree": 0}, "mean_difference": -0.23, "mean_absolute_difference_as_percent_of_the_mean_size": 4.0, "mean_absolute_difference_in_changes_between_members_as_percent_of_their_mean_size": 17.7}, "B2GP-PLYP-D3(BJ) against ωB97M-V": {"on_each_member's_sign": {"agree": 3, "disagree": 0}, "on_each_pair's_order": {"agree": 3, "disagree": 0}, "mean_difference": -0.1, "mean_absolute_difference_as_percent_of_the_mean_size": 1.7, "mean_absolute_difference_in_changes_between_members_as_percent_of_their_mean_size": 4.3}}}, {"quantity": "the adiabatic electron affinity, in eV", "methods_and_checks": ["Single points in PySCF, in a triple-zeta basis with diffuse functions (quadruple zeta for CCSD(T)), on ωB97X-D3(BJ) structures, with a shared spin–orbit shift and, unless the value is vertical, zero-point energy. A member may never have been made. Each ion has the lowest form that any start reached. Other isomers weren't searched for, and may lie lower. The check that follows covers only the members that are marked as within it. On 36 measured adiabatic electron affinities of transition metals' compounds (mostly oxides and carbonyls, with only two halides), ωB97M-V is off by a mean of 0.20 eV (9.8%), which passes the limit of 12% that was set beforehand, as do its trends."], "members": [{"member": "Zr(NEt2)", "note": "The methods disagree on the spin of Zr(NEt2): the quartet is lower in PBE0-D3(BJ) and r²SCAN-D4, by up to 0.11 eV. The relaxed Zr(NEt2) is taken as the doublet in every method. In the reference determinant of B2GP-PLYP-D3(BJ), Zr(NEt2)⁻ is a mixture of spins (⟨S²⟩ is 2.21, against 2.00 for a pure triplet), which makes B2GP-PLYP-D3(BJ) less sure. Its own record has more doubts.", "ωB97M-V": 0.45, "PBE0-D3(BJ)": 0.56, "r²SCAN-D4": 0.62, "B2GP-PLYP-D3(BJ)": 0.33, "CCSD(T)": 0.42}, {"member": "Zr(NEt2)2", "note": "The methods disagree on the spin of Zr(NEt2)2: the triplet is lower in r²SCAN-D4, by up to 0.04 eV. The relaxed Zr(NEt2)2 is taken as the singlet in every method. In ωB97M-V, Zr(NEt2)2 is a mixture of spins (⟨S²⟩ is 0.55, against 0.00 for a pure singlet), and no energy is corrected for that. Its own record has more doubts.", "ωB97M-V": 0.35, "PBE0-D3(BJ)": 0.33, "r²SCAN-D4": 0.35, "B2GP-PLYP-D3(BJ)": 0.28}, {"member": "Zr(NEt2)4", "note": "In ωB97M-V the anion lies above the neutral and a free electron, so it's at best metastable. Zr(NEt2)4⁻ holds its electron so weakly that more diffuse functions might bind it markedly more.", "ωB97M-V": -0.28, "PBE0-D3(BJ)": -0.33, "r²SCAN-D4": -0.18, "B2GP-PLYP-D3(BJ)": -0.52}], "agreement": {"margin": 0.05, "all methods": {"on_each_member's_sign": {"agree": 3, "disagree": 0}, "on_each_pair's_order": {"agree": 2, "disagree": 0, "too_close_to_tell": 1}}, "PBE0-D3(BJ) against ωB97M-V": {"on_each_member's_sign": {"agree": 3, "disagree": 0}, "on_each_pair's_order": {"agree": 3, "disagree": 0}, "mean_difference": 0.0133, "mean_absolute_difference_as_percent_of_the_mean_size": 16.7, "mean_absolute_difference_in_changes_between_members_as_percent_of_their_mean_size": 21.9}, "r²SCAN-D4 against ωB97M-V": {"on_each_member's_sign": {"agree": 3, "disagree": 0}, "on_each_pair's_order": {"agree": 3, "disagree": 0}, "mean_difference": 0.09, "mean_absolute_difference_as_percent_of_the_mean_size": 25.0, "mean_absolute_difference_in_changes_between_members_as_percent_of_their_mean_size": 23.3}, "B2GP-PLYP-D3(BJ) against ωB97M-V": {"on_each_member's_sign": {"agree": 3, "disagree": 0}, "on_each_pair's_order": {"agree": 2, "disagree": 0, "too_close_to_tell": 1}, "mean_difference": -0.143, "mean_absolute_difference_as_percent_of_the_mean_size": 39.8, "mean_absolute_difference_in_changes_between_members_as_percent_of_their_mean_size": 23.3}}}, {"quantity": "the peak of the total cross section for ionisation by electrons, in Å²", "methods_and_checks": ["The binary-encounter-Bethe (BEB) model, on PySCF's Hartree–Fock orbitals with its threshold moved to DFT's ionisation energy, or on G₀W₀'s levels from ωB97X-D3(BJ). Both have core potentials beyond Ne. On 1 measured peak cross section of a transition metal's compound, BEB on Hartree–Fock's levels is off by 0.30 Å² (2.0%), but that is too few to judge."], "members": [{"member": "Zr(NEt2)", "note": "The methods disagree on the spin of Zr(NEt2): the quartet is lower in PBE0-D3(BJ) and r²SCAN-D4, by up to 0.11 eV. The relaxed Zr(NEt2) is taken as the doublet in every method.", "BEB on Hartree–Fock's levels": 18.8, "BEB on G₀W₀'s levels": 21.7}, {"member": "Zr(NEt2)2", "note": "The methods disagree on the spin of Zr(NEt2)2: the triplet is lower in r²SCAN-D4, by up to 0.04 eV. The relaxed Zr(NEt2)2 is taken as the singlet in every method. In ωB97M-V, Zr(NEt2)2 is a mixture of spins (⟨S²⟩ is 0.55, against 0.00 for a pure singlet), and no energy is corrected for that.", "BEB on Hartree–Fock's levels": 31.2, "BEB on G₀W₀'s levels": 36.3}, {"member": "Zr(NEt2)4", "BEB on Hartree–Fock's levels": 55.7}], "agreement": {"BEB on G₀W₀'s levels against BEB on Hartree–Fock's levels": {"on_each_member's_sign": {"agree": 2, "disagree": 0}, "on_each_pair's_order": {"agree": 1, "disagree": 0}, "mean_difference": 4.0, "mean_absolute_difference_as_percent_of_the_mean_size": 16.0, "mean_absolute_difference_in_changes_between_members_as_percent_of_their_mean_size": 17.7}}}, {"quantity": "the mean static electronic polarisability, in Å³", "methods_and_checks": ["ωB97M-V without its VV10 term, in PySCF, with all electrons in x2c-TZVPPall and diffuse functions. The polarisability is the electronic part alone, from the dipole in small static fields. The check that follows covers only the members that are marked as within it. On 16 measured polarisabilities (of hydrides, halides, three metallocenes and OsO4), ωB97M-V is off by a mean of 0.31 Å³ (3.6%), which passes the limit of 6% that was set beforehand, as do its trends."], "members": [{"member": "Zr(NEt2)", "note": "The methods disagree on the spin of Zr(NEt2): the quartet is lower in PBE0-D3(BJ) and r²SCAN-D4, by up to 0.11 eV. The relaxed Zr(NEt2) is taken as the doublet in every method.", "ωB97M-V": 26.2}, {"member": "Zr(NEt2)2", "note": "The methods disagree on the spin of Zr(NEt2)2: the triplet is lower in r²SCAN-D4, by up to 0.04 eV. The relaxed Zr(NEt2)2 is taken as the singlet in every method. In ωB97M-V, Zr(NEt2)2 is a mixture of spins (⟨S²⟩ is 0.55, against 0.00 for a pure singlet), and no energy is corrected for that.", "ωB97M-V": 30.0}, {"member": "Zr(NEt2)4", "ωB97M-V": 41.3}]}]}